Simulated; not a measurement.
{"formula": "CuBS2", "space_group": "I-42d", "property": "point defect", "of": {"defect": "B vacancy"}, "method": {"name": "r²SCAN supercell at one k-point, searched from several starting structures in PBEsol, corrected for its size, and set against HSE06's band edges", "program": "VASP 6.6.1, with our DFT code for the band edges and the permittivity, and pydefect 0.10.1 for the correction", "known_error": "This sort of defect wasn't checked systematically, but donors' levels deeper than 0.1 eV were 0.4 eV from measured ones on average, and anion vacancies' 0.6 eV; formation energies were 0.5 eV off for Schottky and Frenkel pairs, nearly all in halides, and a like calculation of neutral oxygen vacancies was 0.8 eV off."}, "notes": ["Charges from +3 to −3 were calculated, in a supercell of 64 atoms whose images lie 10.0 Å apart. There, at one mean-value k-point, away from Γ, VASP relaxed 39 defect structures with PBEsol, and then, with r²SCAN, the best at each charge that the defect held. A relaxation stops, often at its first step in the second functional, once it is predicted to gain under 4 meV more in the first or 8 meV in the second, and that gain is counted. One that runs out of steps may have up to 50 meV left. The size correction (after Kumagai and Oba) uses a static permittivity of 9.0 to 9.2 by axis.", "At a charge of −1 or above, the vacancy's holes can bond the anions around it in many ways. So further starting structures brought those anions together, or moved one towards the empty site. The most promising new structures, if any, were also relaxed in r²SCAN, and count where it finds them clearly lower. A still lower one isn't ruled out.", "The remaining notes are on the crystal's structure and ground state.", "r²SCAN puts Cu's and Ag's filled d levels too high, so such a compound's gap is typically 0.6 to 1.1 eV too narrow, and can close."], "caution": "Some of these results are doubtful; see the notes after them.", "values": {"host_band_gap_eV": 2.77, "stable_charges": null, "transition_levels": [{"charges": "+1/0", "above_valence_band_eV": null, "below_conduction_band_eV": null}, {"charges": "0/-1", "above_valence_band_eV": null, "below_conduction_band_eV": null}, {"charges": "-1/-2", "above_valence_band_eV": null, "below_conduction_band_eV": null}, {"charges": "-2/-3", "above_valence_band_eV": 1.03, "below_conduction_band_eV": 1.73}], "formation_energy_with_fermi_level_at_valence_band_top_eV": {"+1": null, "0": null, "-1": null, "-2": null, "-3": null}, "formation_energy_with_fermi_level_in_mid_gap_eV": null, "growth_for_these_energies": {"favours_the_defect": "most", "chemical_potentials_from_elements_at_0_K_eV": {"B": -0.71}, "in_equilibrium_with": ["solid B₂S₃ from our own calculations", "solid Cu₃BS₄ from Alexandria"]}, "opposite_growth": {"chemical_potentials_from_elements_at_0_K_eV": {"B": -0.3}, "in_equilibrium_with": ["solid CuB₄S₂ from our own calculations"], "adds_to_formation_energy_eV": 0.41}, "unpaired_electrons": {"+1": 0, "0": null, "-1": null, "-2": null, "-3": null}}, "structure": {"cell": {"a": 4.988, "c": 9.042}, "sites": [["Cu", "4a", 0, 0, 0], ["B", "4b", 0, 0, 0.5], ["S", "8d", 0.303, 0.25, 0.125]], "relaxed_in": "r²SCAN", "starting_structure": "a calculated one from the Materials Project"}, "ground_state": {"method": "r²SCAN", "program": "our DFT code", "energy_above_hull_meV_per_atom": 0, "magnetic_order": "none"}, "notes_on_the_results": {"notes": ["Aligned by the mean electrostatic potential, HSE06's valence-band top lies 0.72 eV below r²SCAN's, and its conduction-band bottom 0.08 eV above r²SCAN's, whose gap is 1.97 eV with the supercell's settings. Unless it is said below, a deep level stays put while those edges move, so its depth changes by that edge's shift.", "At a charge of −2 the hole has a wide orbital made of the band's own states, so that hole's energy is counted from the valence-band top, and moves with it from r²SCAN to HSE06.", "At a charge of −3, its 4 nearest S (at first 1.95 Å away) move about 0.05 Å outwards. At a charge of −2, with one unpaired electron and 46% of the atoms' spin on two S and six Cu, its 4 nearest S (at first 1.95 Å away) move about 0.05 Å outwards. At a charge of 0, with one unpaired electron and 54% of the atoms' spin on two S and two Cu, its 4 nearest S (at first 1.95 Å away) move by up to 0.1 Å outwards and 0.5 Å inwards, and two S have formed a bond of 2.18 Å. At a charge of +1, one S atom nearby moves 1.2 Å towards the site, and then has 2 S at 2.18 to 2.22 Å and 1 Cu at 2.20 Å.", "This method gives each carrier all of its band edge's move from r²SCAN to HSE06, or none of it, though a carrier may really take a part. Carriers that several atoms near the defect share are given none, which may leave the calculated state too low at a charge of +2, +1 and 0. Carriers in a wide orbital are given all of it, which raises the calculated state by 0.7 eV at a charge of +2, and may be too much. So the energy at a charge of +2, +1 or 0 turns on that, and isn't settled. That leaves the list of stable charges and the levels (+1/0) and (0/−2) unsettled.", "The closed shell at a charge of −1 came out unstable beside a stable open one, from whose structure it wasn't started. So a lower form or spin of it may have been missed, and its energy and levels aren't settled.", "With the Fermi level near enough to the conduction-band bottom its energy is below zero, so it would form until it had pushed the Fermi level back.", "The size correction reaches 2.3 eV, so the energy at a charge of −3 is less sure. Only the nearest neighbours are listed, so longer bonds may be left out. HSE06 often makes so wide a gap too narrow, by a few tenths of an eV or, in the widest, by over 2 eV, so levels may lie further from one edge or both than is given, and one just inside the true gap may be missed. The edges' error also passes into the formation energies of charged states, and of those with a shallow or localised carrier.", "Separate calculations, on this crystal or similar ones, suggest that, at a charge of 0, −1, −2 or −3, the vacancy may have a lower structure than this search found, in which an atom of another element has left its own site for the empty one. So the values that this is estimated to change most aren't given, and others may be off by some tenths of an eV. The other values and notes are for the structures that were found, which may persist behind a barrier that wasn't calculated."]}, "run_times": {"this_property": ["Our DFT code, r²SCAN single point (8 atoms, 75 k-points): 4 s on 4 vCPUs (AMD EPYC).", "Our DFT code, HSE06 single point with band energies (8 atoms, 75 k-points, bands at 2 k-points): 20 s on 16 vCPUs (AMD EPYC).", "Our DFT code, r²SCAN single point with band energies (8 atoms, 6×6×6 k-mesh, bands at 4 k-points): 6 s on 4 vCPUs (AMD EPYC).", "Our DFT code, r²SCAN DFPT Γ-point phonons, permittivity and Born charges with their ground state (8 atoms, 128 k-points, further k-points of its own for the field's response): 12 s on 16 vCPUs (AMD EPYC).", "pydefect, finite-size charge corrections, 44 runs: 2 to 4 s each on 4 vCPUs, summing to 2.0 min.", "Its runs, timed or not, include those on the perfect crystal, and any on an element, but not those behind its hull of competing phases."]}}